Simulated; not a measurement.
{"formula": "NaMgMoF6", "space_group": "P-31c", "property": "electric field gradients and quadrupole couplings", "method": {"name": "r²SCAN+U (U = 2.7 eV on Mo)", "program": "dft", "known_error": "In our tests on 74 crystals, none a known magnet or with a U, 83 quadrupole couplings lay typically 10% from the measured ones, but small ones can be far off, and in four salts with nearly degenerate d orbitals Fe's Mössbauer splittings were mostly 1.6 to 3 times too large."}, "notes": ["The gradients are for atoms at rest. Vzz is the tensor's principal value of largest size. A coupling is the size of eQVzz/h, for the isotope's tabulated quadrupole moment Q (Stone, IAEA, INDC(NDS)-0833, 2021).", "The gradients are those of the magnetic state, whose order, uneven filling of the orbitals or slight distortion can give a site a gradient or an asymmetry that the structure's symmetry forbids. Where it makes a site's atoms differ, the largest is given. An NQR line leaves out the hyperfine field of that order, which would split it.", "The remaining notes are on the crystal's structure and ground state.", "The gap in r²SCAN+U may be too narrow, but a U on Mo or W can also open a gap in a crystal that is really a metal.", "r²SCAN+U can choose the wrong magnetic order, or give one to a crystal that really has none."], "caution": "The crystal's structure or ground state is in some doubt; see the notes after the results.", "values": {"sites": {"Na": {"Vzz_1e21_V_per_m2": 0.114, "asymmetry": 0.0, "Vzz_axis": "along c", "isotope": "23Na", "quadrupole_coupling_size_MHz": 0.287, "highest_NQR_line_MHz": 0.143}, "Mg": {"Vzz_1e21_V_per_m2": 0.71, "asymmetry": 0.0, "isotope": "25Mg", "quadrupole_coupling_size_MHz": 3.4, "highest_NQR_line_MHz": 1.02}, "Mo": {"Vzz_1e21_V_per_m2": 3.17, "asymmetry": 0.0, "isotope": "95Mo", "quadrupole_coupling_size_MHz": 1.68, "highest_NQR_line_MHz": 0.505}, "F": {"Vzz_1e21_V_per_m2": 6.74, "asymmetry": 0.76}}}, "structure": {"cell": {"a": 5.398, "c": 9.376}, "sites": [["Na", "2b", 0, 0, 0], ["Mg", "2c", "1/3", "2/3", 0.25], ["Mo", "2d", "2/3", "1/3", 0.25], ["F", "12i", 0.0108, 0.3598, 0.139]], "relaxed_in": "r²SCAN+U (U = 2.7 eV on Mo)", "starting_structure": "a calculated one from the Alexandria database"}, "ground_state": {"method": "r²SCAN+U", "program": "dft", "energy_above_hull_meV_per_atom": 21, "magnetic_order": "ferromagnetic", "kind_of_order_is_decided_in_this_method": false}, "notes_on_the_results": {"notes": ["The remaining notes are on the crystal's structure and ground state.", "The magnetic order is undecided, since the lowest states are too close to rank with confidence."]}, "run_times": {"this_property": ["r²SCAN+U single point with electric field gradients (18 atoms, 196 k-points, spin-polarised): 21 s on 16 vCPUs (Intel Xeon)."]}}